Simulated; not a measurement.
{"formula": "AgAl3As2Te2", "space_group": "P-4m2", "property": "point defect", "of": {"defect": "C on As's site"}, "method": {"name": "r²SCAN+rVV10 supercell at one k-point, searched from several starting structures in PBEsol, corrected for its size, and set against HSE06's band edges", "program": "VASP 6.6.1, with our DFT code for the band edges and the permittivity, and pydefect 0.10.1 for the correction", "known_error": "Twenty-four acceptors' levels were 0.26 eV from measured ones on average, and mostly too deep; formation energies were 0.5 eV off for Schottky and Frenkel pairs, nearly all in halides, and a like calculation of neutral oxygen vacancies was 0.8 eV off."}, "notes": ["Charges from +1 to −1 were calculated, in a supercell of 64 atoms whose images lie 11.7 Å apart. There, at one mean-value k-point, away from Γ, VASP relaxed eight defect structures with PBEsol, and then, with r²SCAN+rVV10, the best at each charge that the defect held. A relaxation stops, often at its first step in the second functional, once it is predicted to gain under 4 meV more in the first or 8 meV in the second, and that gain is counted. One that runs out of steps may have up to 50 meV left. The size correction (after Kumagai and Oba) uses a static permittivity of 9.8.", "Only the nearest neighbours are listed, so longer bonds may be left out.", "The remaining notes are on the crystal's structure and ground state.", "r²SCAN+rVV10 puts Cu's and Ag's filled d levels too high, so such a compound's gap is typically 0.6 to 1.1 eV too narrow, and can close."], "caution": "Some of these results are doubtful; see the notes after them.", "structure": {"cell": {"a": 4.123, "c": 12.369}, "sites": [["Ag", "1a", 0, 0, 0], ["Al", "1d", 0, 0, 0.5], ["Al", "2f", 0.5, 0.5, 0.2775], ["As", "2g", 0, 0.5, 0.3886], ["Te", "2g", 0, 0.5, 0.8522]], "relaxed_in": "r²SCAN+rVV10", "starting_structure": "a calculated one, made by putting other elements into a structure from the Materials Project or the Crystallography Open Database and relaxing it with the learned potential PET-OMat"}, "values": {"host_band_gap_eV": 1.53, "stable_charges": [0, -1], "further_charges_may_be_stable": true, "transition_levels": [{"charges": "0/-1", "above_valence_band_eV": null, "below_conduction_band_eV": null}], "formation_energy_with_fermi_level_at_valence_band_top_eV": {"0": null, "-1": 1.67}, "formation_energy_with_fermi_level_in_mid_gap_eV": 0.91, "growth_for_these_energies": {"favours_the_defect": "most", "chemical_potentials_from_elements_at_0_K_eV": {"C": 0.0, "As": -0.73}, "in_equilibrium_with": ["the phases into which the crystal would decompose, in its place", "elemental Ag", "elemental C", "solid AlAs from the Materials Project", "solid AgAlTe₂ from the Materials Project", "solid Al₂Te₃ from the Materials Project"]}}, "ground_state": {"method": "r²SCAN+rVV10", "program": "our DFT code", "energy_above_hull_meV_per_atom": 32, "magnetic_order": "none"}, "notes_on_the_results": {"notes": ["Aligned by the mean electrostatic potential, HSE06's valence-band top lies 0.30 eV below r²SCAN+rVV10's, and its conduction-band bottom 0.13 eV above r²SCAN+rVV10's, whose gap is 1.10 eV with the supercell's settings. These values leave out spin–orbit coupling, which narrows the ground state's gap by 0.03 eV. Unless it is said below, a deep level stays put while those edges move, so its depth changes by that edge's shift.", "The level (0/−1) isn't settled: at a charge of 0, the search for a trapped hole found only one that has at most a quarter of its orbital on any one atom, and whose depth this method can't give. It isn't known whether the defect can turn positive.", "At a charge of −1, it has 4 Al at 2.02 Å, where As had 4 Al at 2.48 Å.", "These energies put the crystal 32 meV per atom above its competing phases of other formulas, so it is taken as level with them, which narrows the chemical potentials' range or fixes them.", "These further numbers aren't settled. At a charge of 0 the search for a trapped hole found one that is bound by 0.20 eV, but only 14% of it lies on its leading atom. The distortion that traps the hole costs 0.11 eV, so that its light would peak at 1.23 eV.", "These numbers aren't settled, and are only for information. With the Fermi level at the valence-band top, the formation energy came out at 1.58 eV or less at a charge of 0. A bound isn't a run's energy, but that of the next charge with a weakly bound carrier added."]}, "run_times": {"this_property": ["Our DFT code, r²SCAN single point, 2 runs (8 atoms): 10 s (50 k-points) and 10 s (243 k-points) on 4 vCPUs.", "Our DFT code, r²SCAN single point with band energies, 2 runs (8 atoms, 50 k-points): 9 s (bands at 10 k-points) and 12 s (bands at 42 k-points) on 4 vCPUs (AMD EPYC).", "Our DFT code, HSE06 single point with band energies (8 atoms, 147 k-points, bands at 3 k-points): 1.8 min on 16 vCPUs (AMD EPYC).", "Our DFT code, r²SCAN single point with band energies (8 atoms, 147 k-points, bands at 4 k-points): 8 s on 4 vCPUs (AMD EPYC).", "Our DFT code, r²SCAN DFPT Γ-point phonons, permittivity and Born charges with their ground state (8 atoms, 128 k-points, 432-point k-mesh for the density and further k-points of its own for the field's response): 54 s on 16 vCPUs (AMD EPYC).", "pydefect, finite-size charge corrections, 10 runs: 2 to 3 s each on 4 vCPUs (AMD EPYC), summing to 22 s.", "Its runs, timed or not, include those on the perfect crystal, and any on an element, but not those behind its hull of competing phases."]}}